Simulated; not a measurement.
{"property": "adsorption energy beyond DFT", "adsorbate": "PH3", "adsorbate_name": "phosphine", "adsorbate_formula": "H3P", "surface": "bare monoclinic HfO₂(-111)", "series": ["Adsorption of the hydrides of Si, P, S and Cl on bare monoclinic HfO₂(-111), changing the element", "Adsorption of the hydrides of group 15 on bare monoclinic HfO₂(-111), changing the element", "Adsorption of the compounds MH3 on bare monoclinic HfO₂(-111), changing the central atom M", "Adsorption of PH3 on bare oxides, changing the oxide", "Adsorption of PH3 on bare HfO₂, changing its form and face", "Adsorption of PH3 on monoclinic HfO₂(-111), changing how the surface is ended"], "definition": "The energy of the slab with one adsorbate, less those of the relaxed clean slab and the free adsorbate, so that a negative one means binding. It has no zero-point, thermal or spin–orbit term.", "slab": "The slab was cut from the bulk crystal, with 3 trilayers, of which the lowest is held. Its back is bare and relaxed. Its cell has 72 O and 36 Hf, and one adsorbate on one side, which is 0.76 per nm².", "structures": "A value beyond DFT is from single points on r²SCAN+rVV10's lattice and structures, and not at its own minimum. The structure with the adsorbate is the lowest found in which it stays whole, from poses that learned potentials proposed. Its P is bonded to 1 Hf of the surface.", "methods": {"RPA": "Exact exchange and the RPA's correlation on PBEsol's orbitals, with PAW, cutoffs of 570 eV for the orbitals and 200 eV for the response, and the DFT code's own corrections for that cutoff and for the mesh. It takes the whole slab, without spin, in a cell 22 Å high, with the Γ point, and the free adsorbate in a box. rSE adds renormalised single excitations.", "the functionals": "Plane-wave PAW DFT, with a dipole correction and Gaussian smearing of 0.01 eV, extrapolated to none. r²SCAN+rVV10 relaxed the slabs at a cutoff of 570 eV with the Γ point. rev-vdW-DF2, RPBE-D3, HSE06-D3 and ωB97M-V are self-consistent single points on those structures, at 510 eV (570 for ωB97M-V). D3 is the dftd3 library's, with zero damping for RPBE and Becke–Johnson damping for HSE06. The free adsorbate is in a box, at Γ. The DFT code's cutoffs are the middle of a smooth edge, and its single points have its search for lower electronic states. The slab's runs have no spin, and that with the adsorbate was tested for a magnetic state."}, "known_errors": {"beyond DFT": "This sort of face and adsorbate is unchecked against measurements. Against 13 measured energies of small molecules on bare TiO₂, RPA+rSE erred by 0.23 eV (29%) on average, nearly all by binding too strongly, which missed our marks; RPA erred by 0.06 eV (8%) on average, which met our marks; r²SCAN+rVV10 erred by 0.14 eV (18%) in the same cases. rSE can overshoot in bonds to a metal with an empty d shell. In 76 adsorptions on covalent faces, mostly weak ones (with a median of 0.4 eV), correcting a cluster to CCSD(T) moved RPA+rSE by 0.03 eV (6%) on average, and the RPA alone lay 0.09 eV (17%) from the result. In tests of convergence alone, a finer mesh or a higher response cutoff moved the RPA by 0.01 eV (1%) on average.", "the functionals": "Against 25 measured energies of small molecules on bare MgO, TiO₂ and ZnO, r²SCAN+rVV10 passed our check. It missed them by 0.12 eV on average (20% of their mean), always binding too strongly, and changes between like cases by 0.08 eV (23%). The other methods' errors in the energies were 9% in rev-vdW-DF2, 17% in RPBE-D3, 24% in HSE06-D3 and 19% in ωB97M-V. None of those adsorbates had P, so this case counts as unchecked. In 76 adsorptions of molecules on silicon and, less often, its oxide and nitride, mostly weak ones, the mean differences from our values corrected to CCSD(T) were 8% (0.05 eV) for r²SCAN+rVV10, 10% for rev-vdW-DF2, 12% for ωB97M-V, 15% for RPBE-D3 and 17% for HSE06-D3. In 70 random cases, two searches that were at least as thorough as this one differed by over 0.05 eV in five (by up to 1.2 eV, or about 50%), and in a sixth only one of them found a minimum with the molecule whole. So a lower structure is missed in a few per cent or more. In 25 cases, 1.3 to 2 times the area moved the energy by 0.02 eV on average (1%), and 0.19 at most. In 27 cases on nine crystalline faces, a slab half as thick again moved it by 0.01 eV on average (1%) and 0.08 at most, but on rutile TiO₂(110) the thickness moved it by up to 0.3 eV (12%)."}, "adsorption_energy_eV": {"RPA+rSE": -0.81, "RPA": -0.68, "r²SCAN+rVV10": -0.77, "rev-vdW-DF2": -0.68, "RPBE-D3": -0.65, "HSE06-D3": -0.86, "ωB97M-V": -0.76}, "agreement": "All the methods agree on the sign.", "parts_of_RPA+rSE_eV": {"without_correlation": -0.08, "RPA_correlation": -0.6, "single_excitations": -0.13}, "structure": {"about": "In Å, from the slab's nearest atom, with z along the outward normal.", "cell_ang": [[11.87, 0.0, 0.0], [-4.945, 11.033, 0.0], [0.0, 0.0, 26.0]], "adsorbate": ["P -1.66 -2.65 1.68", "H -0.83 -1.54 1.94", "H -2.76 -2.29 2.47", "H -1.08 -3.58 2.58"], "nearest_atoms_of_the_slab": ["O 0.00 0.00 0.00", "Hf -2.12 -3.06 -1.08", "O -2.74 -0.92 -0.52", "O -0.09 -2.48 -1.17", "O -3.32 -4.63 -0.45", "O -0.88 -4.80 -0.95", "Hf -1.51 0.89 -0.91", "Hf 1.09 -0.81 -1.44", "O -4.13 -2.58 -1.91", "Hf 1.03 -4.26 -1.46"]}, "run_times": ["the RPA on PBEsol's orbitals, in the DFT code, 2 runs (108 to 112 atoms): 62 to 72 s each on one H200.", "the RPA on PBEsol's orbitals, in the DFT code (4 atoms): 15 s on one H100."]}